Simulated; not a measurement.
{"formula": "Pt3Cu4", "space_group": "R3", "property": "optical response and colour of a metal", "method": {"name": "r²SCAN", "program": "dft", "known_error": "In our tests on 21 metals, its reflectance near 633 nm missed the measured one by 4 percentage points in the median, but by 19 to 28 in copper, TiN and AuAl₂, and in an earlier test by 38 in VN."}, "notes": ["The spectrum is that of independent particles, without local fields or spin–orbit coupling. The free electrons' damping isn't calculated, but taken as 0.1 eV. The transitions between bands are smeared by 0.1 eV, and their lifetimes, which would smooth peaks and dips, are left out.", "A reflectance is a flat surface's at normal incidence, and the colour is that of its mirror reflection in daylight. They and ε are means over polarisations. The film is free-standing and has that mean ε, and the sunlight is AM1.5G. The sphere is far smaller than the wavelength, and a value for a range is a mean over photon energy.", "r²SCAN puts the filled d bands of Cu too high, so any transitions from them begin too low, in a true metal by some tenths of an eV.", "The lowest plasmon is taken as the first energy at which ε₁ rises through zero with an ε₂ under 2, or under 5 if that zero is sharp. The strongest peak of energy loss can lie far higher. Over 8 eV ε₁ often grazes zero, so the plasmon can be many eV wide, and another zero could have counted. Its energy hasn't been tested against measurement."], "caution": "The crystal's structure or ground state is in some doubt; see the notes after the results.", "structure": {"cell": {"a": 7.019, "c": 6.559}, "sites": [["Pt", "9b", 0.054, 0.8089, 0], ["Cu", "3a", 0, 0, 0.3363], ["Cu", "9b", 0.1456, 0.4327, 0.3318]], "relaxed_in": "r²SCAN", "starting_structure": "a calculated one from the Alexandria database"}, "values": {"unscreened_plasma_energy_of_free_electrons_eV": 4.35, "polarisation_of_plasmon_and_onset": "none, as they are those of the mean ε", "lowest_plasmon_eV": 23.71, "interband_onset_eV": null, "reflectance_percent": {"450 nm": 59, "550 nm": 62, "633 nm": 64, "650 nm": 65}, "permittivity_at_633_nm": {"ε1": -9.3, "ε2": 23}, "interband_ε2": {"0.5 eV": 86, "0.75 eV": 67, "1 eV": 50, "1.25 eV": 43, "1.5 eV": 34, "2 eV": 22, "3 eV": 12, "5 eV": 5.4}, "plasmonic_quality_−ε1/ε2_at_633_nm": 0.41, "colour_CIELAB": {"L*": 83, "a*": 1, "b*": 3, "C*": 3}, "sunlight_absorbed_by_an_opaque_piece_percent": 34, "daylight_through_a_10_nm_film_percent": 21, "width_of_hyperbolic_range_eV": 0.0, "absorption_of_a_small_sphere_in_water_um2_per_um3": {"400 to 700 nm": 16, "700 to 1350 nm": 3.7}, "mean_interband_ε2_from_800_to_2500_nm": 54}, "ground_state": {"method": "r²SCAN", "program": "dft", "energy_above_hull_meV_per_atom": 56, "magnetic_order": "none"}, "notes_on_the_results": {"notes": ["The free electrons' plasma energy is 4.35 eV (4.3 across c and 4.4 along c). The mean ε₁ first rises through zero at 5.49 eV, but with an ε₂ of 5.1 that is too damped to count as a plasmon. The lowest zero that is sharp, or has little loss, is the plasmon at 23.71 eV.", "Up to 8 eV, the mean ε₂ of the transitions between bands has a local peak of 6.2 at 6.2 eV. It is already over 1 at 0.3 eV, the lowest energy that is looked at, so no onset is given. A clear window, in which it stays under 1 just above the plasmon, is looked for only where the plasmon lies under 5 eV.", "The absorption of a small sphere of it in water has no strong, clear peak between 0.5 and 5 eV, but rises to 79 μm² per μm³ by 5 eV. The sphere's plasmon needs ε₁ near −3.5 and a small ε₂.", "From 5.36 eV to 5.53 eV, ε₁ is negative for one polarisation and positive for another, and that is the widest of several such stretches. But to count as hyperbolic it has to be larger in size than ε₂ in both, and no such range is 0.05 eV wide. Within that stretch it comes nearest at 5.46 eV, where ε is −0.17 + 5.0i across c and 0.17 + 5.3i along c.", "The remaining notes are on the crystal's structure and ground state.", "Another structure of this formula, one from Alexandria in space group R-3, lies 15 meV per atom below the crystal."]}, "run_times": {"this_property": ["r²SCAN single point with independent-particle optics (7 atoms, 800 k-points, 112 bands, k·p interpolation between the k-points): 6.2 min on 4 vCPUs (Intel Xeon)."]}}